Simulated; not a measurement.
{"formula": "In0.5Lu1.5O3", "space_group": "Ia-3", "property": "random alloy", "of": {"alloy": "(In1-xLux)2O3", "x": 0.75}, "method": {"name": "r²SCAN on a special quasirandom cell of 120 atoms, at 0 K and without the entropy of mixing; the gap is HSE06's without spin–orbit coupling, self-consistent on one k-point, plus what a dense mesh adds in the end members, and with degenerate band edges averaged", "program": "The DFT code, and icet 4.0 for the arrangement"}, "notes": ["The distances are means over each shared site's 6 nearest atoms.", "In is spread evenly over 2 kinds of site, though real atoms may prefer one."], "caution": "Some of these results are doubtful; see the notes after them.", "structure": {"cell": {"a": 10.316}, "sites": [[{"In": 0.25, "Lu": 0.75}, "8a", 0, 0, 0], [{"In": 0.25, "Lu": 0.75}, "24d", 0.2829, 0, 0.25], ["O", "48e", 0.0971, 0.1418, 0.6301]], "relaxed_in": "r²SCAN", "starting_structure": "one between the relaxed In2O3 and Lu2O3, both begun in the structure of In2O3, which is a measured one from the Crystallography Open Database"}, "values": {"band_gap_eV": 4.37, "band_gap_with_spin_orbit_eV": null, "gap_type": null, "bowing_at_this_x_eV": null, "end_members_gaps_in_this_structure_eV": {"In2O3": 2.6, "Lu2O3": 5.36}, "mixing_energy_meV_per_atom": 18.4, "interaction_parameter_eV_per_shared_site": 0.245, "formation_energy_eV_per_atom": -3.339, "density_g_per_cm3": 8.9, "volume_Å3_per_atom": 13.72, "volume_above_vegards_law_percent": 0.2, "mean_nearest_neighbour_distances_Å": {"In–O": 2.21, "Lu–O": 2.23}}, "ground_state": {"method": "r²SCAN", "program": "dft", "energy_above_hull_meV_per_atom": 18}, "notes_on_the_results": {"notes": ["The valence top has only 46% of its weight at Γ, unlike an end member's, so the gap counts as neither direct nor indirect. It may be narrower in a larger cell.", "The gap with spin–orbit coupling has no value, since the coupling was calculated in r²SCAN, whose valence top here is probably Lu's 4f level, which HSE06 puts deeper.", "The bowing has no value, since a band edge is unlike the end members'. Taken as they stand, the gaps would give 1.60 eV.", "The structure is the supercell's average, in In2O3's symmetry, and the atoms lie up to 0.06 Å from its sites. A learned potential took the relaxation's first steps, and DFT finished it.", "The formation energy is relative to tetragonal In, hcp Lu (ferromagnetic in r²SCAN, unlike the real metal; the moments lower it by about 25 meV per atom) and O₂ molecules.", "Another structure of this formula, one built by analogy in space group R-3, is level with the crystal, and has nearly the same volume."], "on_the_method": {"known_error": "In our tests on crystals other than halides to which it gave 4 to 6 eV, HSE06 missed 14 measured band gaps by 0.4 eV on average, nearly always too narrow, and 28 edges of absorption by as much, either way."}}, "run_times": {"this_property": ["The learned potential PET-MAD, first guess at the structure, which DFT may not use, 2 runs (40 atoms): 12 to 16 s each on 4 vCPUs (Intel Xeon).", "r²SCAN single point, 4 runs (40 atoms): from 15 s (24 k-points) to 88 s (3×3×3 k-mesh, spin-polarised) on 4 vCPUs, summing to 3.0 min.", "r²SCAN single point (40 atoms, 5×5×5 k-mesh): 3 s on one H100 GPU.", "r²SCAN single point, 2 runs (40 atoms): 24 s (5×5×5 k-mesh) and 39 s (3×3×3 k-mesh, spin-polarised) on 16 vCPUs (AMD EPYC).", "r²SCAN relaxation (40 atoms, 3×3×3 k-mesh, 6 steps): 6 s on one H100 GPU.", "r²SCAN relaxation, 4 runs: from 29 s (40 atoms, 3×3×3 k-mesh, 2 steps) to 18 min (120 atoms, 2×2×2 k-mesh, 4 steps) on 16 vCPUs, summing to 21 min.", "r²SCAN single point with band energies (40 atoms, 3×3×3 k-mesh, bands at 25 k-points): 3 s on one H100 GPU.", "r²SCAN single point with band energies, 4 runs (40 atoms, bands at 2 k-points): from 14 s (3×3×3 k-mesh) to 29 s (3 k-points) on 4 vCPUs, summing to 84 s.", "r²SCAN single point with band energies, 2 runs: 29 s (40 atoms, 3×3×3 k-mesh, bands at 25 k-points) and 19 min (120 atoms, 1 k-point, bands at 13 k-points) on 16 vCPUs.", "The learned potential PET-MAD, relaxations of the shaken end members, with the choice of their supercell (120 atoms): 64 s on 4 vCPUs (Intel Xeon).", "HSE06 single point with band energies, 2 runs (40 atoms, 3×3×3 k-mesh, bands at 2 k-points): 2.2 to 4.2 min each on 32 vCPUs (Intel Xeon).", "HSE06 single point with band energies, 2 runs (40 atoms, 3 k-points, bands at 2 k-points): 4.5 to 9.5 min each on 16 vCPUs (Intel Xeon).", "icet and the learned potential PET-MAD, search for a special quasirandom structure, and its relaxation to start DFT from (120 atoms): 55 s on 4 vCPUs (Intel Xeon).", "r²SCAN+SOC single point with band energies, 2 runs (40 atoms, 3 k-points, bands at 2 k-points): 4.7 to 13 min each on 4 vCPUs (Intel Xeon).", "r²SCAN+SOC single point with band energies (120 atoms, 1 k-point, bands at 1 k-point): 91 min on 16 vCPUs (Intel Xeon).", "HSE06 single point with unfolded bands (120 atoms, 1 k-point, bands at 1 k-point): 17 min on 32 vCPUs (AMD EPYC).", "HSE06 single point with unfolded bands (120 atoms, 1 k-point, bands at 1 k-point): 50 min on 60 vCPUs (Intel Xeon).", "Together these used 103 vCPU-hours and 11 s of an H100.", "Its runs, timed or not, include those on its pure end members."]}}